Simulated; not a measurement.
{"title": "On bare β-Ga₂O₃(010), SnCl₄ converts the oxide: one Ga atom leaves with Cl ligands, and the rest of the reagent stays", "sort": "conversion", "process": "A model of a step in thermal atomic layer etching. Materials and reagents are varied systematically, so this pair needn't be a known or workable etch.", "surface": "bare β-Ga₂O₃(010). The reacting atom is one of the top Ga atoms, chosen for its low coordination. It starts with 3 O as neighbours.", "notation": "Each energy is that of its equation's right side less the left, so it's negative where energy is released. What isn't in square brackets is a gas.", "series": [{"series": "On oxides, SnCl₄ converts the oxide: a metal atom leaves with Cl ligands, and the rest of the reagent stays", "what_changes": "the surface", "here": "bare β-Ga₂O₃(010)"}, {"series": "On bare β-Ga₂O₃(010), a reagent converts the oxide: one Ga atom leaves with Cl ligands, and the rest of the reagent stays", "what_changes": "the reagent", "here": "SnCl₄"}, {"series": "On bare β-Ga₂O₃(010), MCl₄ converts the oxide: one Ga atom leaves with Cl ligands, and the rest of the reagent stays", "what_changes": "the central atom M", "here": "Sn"}], "method": {"slab": "The slab was cut from the bulk crystal, with 6 planes, of which the lowest 2 are held. Its back is bare and relaxed. For this record DFT relaxed all but the 40 held atoms of the slab's 120 (Ga₄₈O₇₂), in a periodic cell of 11.59 by 12.21 Å at 104° (1.37 nm²) that is 27.5 Å high.", "dft": "Plane-wave PAW DFT in our DFT code, with a cutoff of 570 eV (around which the plane waves fade out), the Γ point alone, Gaussian smearing of 0.02 eV and a dipole correction. Each gas is one molecule in a box, at the same cutoff. Structures were converged on r²SCAN+rVV10's own forces, to 0.03 eV/Å unless a doubt says otherwise, by our optimiser, in which a learned potential only chooses the next point. Each energy is then a single point with a search for lower electronic states, magnetic ones included. The values in HSE06-D3(BJ), rev-vdW-DF2, RPBE and ωB97M-V are such single points on r²SCAN+rVV10's structures, and not those methods' own minima or saddles. RPBE has no dispersion term, so can put a state that dispersion binds, as it does a large adsorbed molecule, far too high.", "search": "Each changed surface was searched with the potential PET-MAD-S 1.6, learned from r²SCAN without spin, with D3(BJ) added, in 432 relaxations from random starts, short hot dynamics, ligands placed anew and hops of anions. Only forms in which every ligand is whole and bonded to some metal atom or the new centre, and no other metal atom has moved by over 1.6 Å, were counted. Those counts include a deeper search, from new starts and with more moves of anions, for the surface with 1 Sn in place of its Ga atom, and 1 Cl adsorbed. Molecules' shapes and spins were searched with the learned potential OrbMol-v2. DFT relaxed the lowest one or few of each, and its own lowest is given. A lower form may exist."}, "known_errors": ["This sort of step hasn't been checked against measurements on surfaces.", "A search with twice the effort and another seed led DFT to a form of one of the changed surfaces over 0.1 eV lower in 11 of 46 repeated cases (by up to 1.33 eV). Those repeats were made without any deeper search. On halides, slabs with 1.5 to 2.1 times the atoms changed 12 cases' energies by 0.076 eV on average (2.1% of their mean size), and by at most 0.22. VASP, on the same structures and where it found the same total moments, changed 26 cases' energies by 0.035 eV on average (1.3% of their mean size), and by at most 0.18. A finer k-mesh changed 24 cases' energies by 0.007 eV on average (0.2% of their mean size), and by at most 0.08.", "With two or more ligands on the atom, one search alone can miss a far lower form. ", "Molecules and crystals passed our check of the changes between like cases, against measured or tabulated enthalpies, which include the vibrations that these energies lack. r²SCAN+rVV10's mean errors, with their shares of the enthalpies' mean size, were 0.17 eV (5%) for 19 sublimations of halides, 0.10 eV (9%) for 13 gaseous dimers and adducts, 0.31 eV (33%) for 9 gas reactions that each exchange two to four F for Cl (half of it from InF₃ alone) and 0.33 eV (35%) for 4 reactions that form gaseous acetylacetonates. In the first two groups its values mostly lie above the enthalpies. On r²SCAN+rVV10's structures the four shares were 4, 8, 50 and 52% in HSE06-D3(BJ); 11, 10, 39 and 46% in rev-vdW-DF2; 43, 42, 41 and 53% in RPBE; 4, 5, 35 and 24% in ωB97M-V.", "Energies are electronic ones, extrapolated to no smearing, with no zero-point, thermal or entropy terms and no spin–orbit coupling. They hold for this slab and coverage, and the slab's size wasn't varied for this case.", "These are differences between minima. No barrier was calculated, nor any decomposition of the ligands, and each gas is the one written molecule, though some would condense or form larger ones.", "A conversion counts from the free reagent and the bare surface, so it includes the binding of all that stays. The merely adsorbed reagent may lie far lower, so a negative value doesn't show that the oxide is etched."], "values": [{"quantity": "energy of the conversion", "definition": "[the starting surface] + SnCl₄ → [the surface with 1 Sn in place of its Ga atom, and 1 Cl adsorbed] + GaCl₃", "eV": {"r²SCAN+rVV10": -0.65, "HSE06-D3(BJ)": -0.67, "rev-vdW-DF2": -0.55, "RPBE": -0.28, "ωB97M-V": -0.65}, "agreement": "The 4 methods with dispersion agree on the sign, and span 0.12 eV, or 18% of r²SCAN+rVV10's value. RPBE, without dispersion, has the same sign as r²SCAN+rVV10."}], "states": {"about": "All of these are r²SCAN+rVV10's, unless a key names another method. An atom's number is its place in the cell, and a bonded neighbour is any atom within about 1.3 times the sum of the covalent radii. A slab's gap and edges are those of the whole thin slab at its k-points, surface states and underside included, so they aren't the material's own. Where a molecule has no bound empty level, its LUMO is a state of its box. The dipole is the whole cell's, and is positive where its positive end is on top. Numbers differ from state to state. Positions are those of the reacting atom, its ligands and their bonded neighbours, or of the atoms around a vacancy, with the vacuum along +z.", "each": [{"state": "the starting surface", "formula": "Ga₄₈O₇₂", "bonded_neighbours_Å": {"Ga104": "O111 1.73, O116 1.79, O98 1.83"}, "bonds_that_tie_it_to_the_surface_Å": {"Ga104": [1.73, 1.79, 1.83]}, "bader_charges_e": {"Ga104": 1.85}, "gap_eV": {"r²SCAN+rVV10": 1.92, "HSE06-D3(BJ)": 3.11}, "band_edges_from_the_vacuum_eV": {"r²SCAN+rVV10": {"highest_filled": -6.41, "lowest_empty": -4.48}, "HSE06-D3(BJ)": {"highest_filled": -7.19, "lowest_empty": -4.08}}, "dipole_e_Å": 0.0, "positions_Å": "O98 4.44 11.78 12.22; Ga104 4.29 10.41 13.43; O111 2.68 9.92 13.80; O116 5.84 9.57 13.76"}, {"state": "SnCl₄", "formula": "SnCl₄", "bonded_neighbours_Å": {"Sn1": "Cl5 2.30, Cl4 2.30, Cl2 2.30, Cl3 2.30"}, "bader_charges_e": {"Sn1": 2.08, "Cl5": -0.52}}, {"state": "the surface with 1 Sn in place of its Ga atom, and 1 Cl adsorbed", "formula": "Ga₄₇SnO₇₂Cl", "other_starts_relaxed_by_dft_lie_higher_by_eV": [0.23, 0.27, 0.49], "bonded_neighbours_Å": {"Sn120": "O110 1.91, O98 1.97, O115 2.04, O109 2.26, Cl121 2.47"}, "bonds_that_tie_it_to_the_surface_Å": {"Sn120": [1.91, 1.97, 2.04, 2.26]}, "ligands'_bonds_to_metal_atoms_Å": ["Cl: Cl121–Ga102 2.43, Cl121–Sn120 2.47"], "bader_charges_e": {"Sn120": 2.41, "Cl121": -0.53}, "gap_eV": {"r²SCAN+rVV10": 1.77, "HSE06-D3(BJ)": 2.93}, "band_edges_from_the_vacuum_eV": {"r²SCAN+rVV10": {"highest_filled": -6.25, "lowest_empty": -4.48}, "HSE06-D3(BJ)": {"highest_filled": -7.04, "lowest_empty": -4.1}}, "dipole_e_Å": 0.11, "positions_Å": "O98 4.55 11.88 12.05; Ga102 7.19 13.07 13.72; O109 3.29 13.12 13.90; O110 2.72 10.05 13.88; O115 5.73 9.65 13.62; Sn120 4.31 11.11 13.85; Cl121 5.96 11.93 15.48"}, {"state": "GaCl₃", "formula": "GaCl₃", "bonded_neighbours_Å": {"Ga1": "Cl4 2.10, Cl3 2.10, Cl2 2.10"}, "bader_charges_e": {"Ga1": 1.61, "Cl2": -0.54, "Cl3": -0.54, "Cl4": -0.54}, "homo_lumo_gap_eV": {"r²SCAN+rVV10": 5.66, "HSE06-D3(BJ)": 6.61}, "positions_Å": "Ga1 7.93 8.04 7.93; Cl2 7.78 6.52 9.37; Cl3 6.42 9.49 7.78; Cl4 9.58 8.11 6.63"}]}, "run_times": ["r²SCAN+rVV10 relaxation in our DFT code, with the learned potential PET-MAD choosing the steps, 5 runs (120 to 121 atoms): 58 to 119 s each on 16 vCPUs (AMD EPYC, Intel Xeon).", "r²SCAN+rVV10 single point in our DFT code, with a search for lower electronic states, 5 runs (120 to 121 atoms): 66 to 217 s each on 16 vCPUs (AMD EPYC, Intel Xeon).", "search for low forms with the learned potential PET-MAD and D3(BJ), 4 runs (121 to 122 atoms): 1,214 to 3,178 s each on 16 vCPUs (AMD EPYC, Intel Xeon).", "search for low forms with the learned potential PET-MAD and D3(BJ) (120 atoms): 2,287 s on 32 vCPUs (AMD EPYC).", "rev-vdW-DF2 single point in our DFT code, with a search for lower electronic states, 2 runs (120 to 121 atoms): 42 to 201 s each on 16 vCPUs (AMD EPYC, Intel Xeon).", "RPBE single point in our DFT code, with a search for lower electronic states, 2 runs (120 to 121 atoms): 30 to 127 s each on 16 vCPUs (AMD EPYC, Intel Xeon).", "HSE06-D3(BJ) single point in our DFT code, with a search for lower electronic states (120 atoms): 12 s on one H200.", "ωB97M-V single point in our DFT code, with a search for lower electronic states (120 atoms): 27 s on one H200.", "search for a molecule's low forms with the learned potential OrbMol-v2, 2 runs (4 to 5 atoms): 13 to 20 s each on 8 vCPUs (AMD EPYC).", "r²SCAN+rVV10 relaxation of a molecule in our DFT code, with the learned potential OrbMol-v2 choosing the steps, 2 runs (4 to 5 atoms): 19 to 20 s each on 16 vCPUs (AMD EPYC).", "r²SCAN+rVV10 single point of a molecule in our DFT code, with a search for lower electronic states, 2 runs (4 to 5 atoms): 30 to 33 s each on 8 vCPUs (AMD EPYC).", "rev-vdW-DF2 single point of a molecule in our DFT code, with a search for lower electronic states, 2 runs (4 to 5 atoms): 19 to 20 s each on 8 vCPUs (AMD EPYC).", "RPBE single point of a molecule in our DFT code, with a search for lower electronic states, 2 runs (4 to 5 atoms): 12 s each on 8 vCPUs (AMD EPYC).", "HSE06-D3(BJ) single point of a molecule in our DFT code, with a search for lower electronic states (5 atoms): 11 s on one H200.", "ωB97M-V single point of a molecule in our DFT code, with a search for lower electronic states (5 atoms): 11 s on one H200.", "HSE06-D3(BJ) single point in our DFT code, with a search for lower electronic states (121 atoms): 733 s on 16 vCPUs (Intel Xeon).", "ωB97M-V single point in our DFT code, with a search for lower electronic states (121 atoms): 1,097 s on 16 vCPUs (AMD EPYC).", "HSE06-D3(BJ) single point of a molecule in our DFT code, with a search for lower electronic states (4 atoms): 27 s on 8 vCPUs (AMD EPYC).", "ωB97M-V single point of a molecule in our DFT code, with a search for lower electronic states (4 atoms): 56 s on 8 vCPUs (AMD EPYC)."]}